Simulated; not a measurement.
{"material": "amorphous Ta₂O₅", "defect": "Sn in place of Ta", "method": "These results are calculated by density functional theory, in the hybrid HSE06 unless a key names another functional. The film is modelled by 6 periodic cells, with no surface, which were chosen from 8 for a low energy and a wide gap. First the learned potential PET-MAD-S 1.6 quenched them from the melt at about 70 K/ps, with springs to keep hot anions from pairing. r²SCAN then aged each by keeping whichever of over 100 local disturbances lowered it, and r²SCAN+rVV10 relaxed it to zero stress. Plain r²SCAN then relaxed its atoms once more. Each site is a random Ta atom of a cell. The film only relaxes about the defect, and isn't melted or annealed with it, so an impurity that was there during growth may be bonded otherwise. Our plane-wave PAW DFT code relaxed each charge at fixed volume and spin, first in r²SCAN (500 eV) from distorted starts and from the neighbouring charges' structures, and then in HSE06 (450 eV) from the best of those, at Γ. Spin–orbit coupling and zero-point motion are left out. Charged cells have Kumagai and Oba's correction, and vertical levels that of Gake et al., both in our own code, with the film's dielectric constants from perturbation theory in r²SCAN, at Γ in one to three of its cells.", "known_error": "In our tests, mostly on vacancies, H and main-group guests in oxides and nitrides, a site's thermodynamic level in HSE06 moved by 0.05 eV in VASP at the same structures (root mean square), by 0.2 in a cell four times as large, and by 0.2 with 60% more starts, which moved a mean of six sites by 0.1. Most hardly moved, and a few by 1 eV or more. Those starts moved HSE06's vertical levels by 0.4 eV, and formation energies in both HSE06 and r²SCAN by 0.2, apart from two sites in Si₃N₄. Where we compared them, HSE06's gaps of such cells lay from about 1.5 eV under measured ones (SiO₂ and AlN) to about 1 over (Nb₂O₅), so whether a level near an edge is in a real film's gap isn't settled.", "check_against_measurements": "In HSE06, eleven vertical levels in amorphous oxides were 0.9 eV from measured absorption, photoemission and detrapping energies (root mean square), which misses our bar of 0.6, though an absorption also has the attraction that these leave out. The error in a change was 1.2 eV, against 2.1 for predicting none. HSE06's thermodynamic levels in two silicate glasses failed against redox potentials in melts: under 80% of pairs were in order, and changes were worse than predicting none. A melt compensates each charge and these cells don't, and the errors follow the defect's charge, by about 1 eV for each unit.", "definitions": "A level is the Fermi level at which two relaxed charges are equal in energy, whatever barrier lies between them. A vertical level keeps the atoms of its first charge, and has no attraction between electron and hole. Each method's edges are its own highest filled and lowest empty levels of the same cell with nothing added. They can be tail states, and they and the film's own traps can lie on the miscoordinated atoms that a fast quench leaves. U is the level at which a charge gains an electron less that at which it loses one. It is given only at sites where every carrier is on or beside the defect, and the spin on the Sn changes in both steps with no bond between anions made or broken, so its mean needn't be the difference of the mean levels. A carrier counts as spread if under about half of it lies in a sphere of 15 atoms' volume. So small a cell can't hold a shallow, hydrogen-like state. A state with no unpaired electron is spin-restricted. Each method has its own state of each charge, which is the lowest that it found, except that one with a spread carrier has to be 0.7 eV lower to count, and one with a carrier trapped elsewhere 0.5 eV. Charges that weren't tried can be lower, as the film itself can trap further carriers. A bond is any contact within 0.45 Å of the covalent radii's sum that no third atom bridges at over 80°. Formation energies have the Fermi level at the method's own valence edge, and exchange atoms with grey Sn and bcc Ta. They leave out what the glass itself gained, where undoing the defect shows a gain. If the Sn held all the change, its formal valence would be the charge plus 5.", "charges_tried": ["0", "−1", "−2", "−3"], "sites": 6, "levels": [{"charges": "0/−1", "above_valence_edge_in_hse06_ev": {"mean": 1.09, "standard_deviation": 0.14, "sites": 6}, "below_conduction_edge_in_hse06_ev": {"mean": 3.79, "standard_deviation": 0.12, "sites": 6}, "above_valence_edge_by_site_in_hse06_ev": [1.01, 1.2, 1.13, 1.3, 0.95, 0.98], "above_valence_edge_where_all_carriers_are_on_or_beside_the_defect_in_hse06_ev": {"mean": 1.05, "standard_deviation": 0.1, "sites": 5}, "above_valence_edge_in_r2scan_ev": {"mean": 0.41, "standard_deviation": 0.12, "sites": 6}, "notes_on_hse06": ["At 5 of the 6 sites the spin changes on the atoms beside the Sn, and hardly on the Sn itself.", "At 1 of the 6 sites a carrier lies mainly on the film's atoms beyond the defect's first neighbours at charge 0, in a trap that the film has anyway or that the defect made."]}, {"charges": "−1/−2", "above_valence_edge_in_hse06_ev": {"mean": 4.66, "standard_deviation": 0.27, "sites": 6}, "below_conduction_edge_in_hse06_ev": {"mean": 0.22, "standard_deviation": 0.27, "sites": 6}, "above_valence_edge_by_site_in_hse06_ev": [4.5, 4.41, 4.85, 4.84, 4.37, 5.01], "above_valence_edge_where_all_carriers_are_on_or_beside_the_defect_in_hse06_ev": {"mean": 4.66, "standard_deviation": 0.32, "sites": 4}, "above_valence_edge_in_r2scan_ev": {"mean": 3.86, "standard_deviation": 0.29, "sites": 6}, "notes_on_hse06": ["At 2 of the 6 sites a carrier lies mainly on the film's atoms beyond the defect's first neighbours at charge −2, in a trap that the film has anyway or that the defect made.", "At 2 of the 6 sites it lies above the conduction edge, so charge −2 is at best metastable."]}, {"charges": "−2/−3", "above_valence_edge_in_hse06_ev": {"mean": 3.3, "standard_deviation": 0.38, "sites": 6}, "below_conduction_edge_in_hse06_ev": {"mean": 1.58, "standard_deviation": 0.44, "sites": 6}, "above_valence_edge_by_site_in_hse06_ev": [3.82, 3.56, 3.31, 2.87, 3.39, 2.85], "above_valence_edge_where_all_carriers_are_on_or_beside_the_defect_in_hse06_ev": {"mean": 3.17, "standard_deviation": 0.36, "sites": 4}, "above_valence_edge_in_r2scan_ev": {"mean": 2.45, "standard_deviation": 0.34, "sites": 6}, "notes_on_hse06": ["At 2 of the 6 sites a carrier lies mainly on the film's atoms beyond the defect's first neighbours at charge −2, in a trap that the film has anyway or that the defect made."]}, {"charges": "−1/−3", "above_valence_edge_in_hse06_ev": {"mean": 3.98, "standard_deviation": 0.12, "sites": 6}, "below_conduction_edge_in_hse06_ev": {"mean": 0.9, "standard_deviation": 0.19, "sites": 6}, "above_valence_edge_by_site_in_hse06_ev": [4.16, 3.99, 4.08, 3.86, 3.88, 3.93], "above_valence_edge_in_r2scan_ev": {"mean": 3.15, "standard_deviation": 0.13, "sites": 6}}], "vertical_levels": [{"from_charge": "0", "to_charge": "−1", "above_valence_edge_in_hse06_ev": {"mean": 2.76, "standard_deviation": 0.06, "sites": 5}, "below_conduction_edge_in_hse06_ev": {"mean": 2.09, "standard_deviation": 0.08, "sites": 5}, "above_valence_edge_by_site_in_hse06_ev": [2.8, 2.82, 2.75, null, 2.66, 2.79], "notes_on_hse06": ["At 1 of the 6 sites there is no value, as a carrier lay away from the defect, the orbital nearest the gap wasn't the defect's, the changed state wasn't found on it, or a calculation failed. The mean leaves such sites out."]}, {"from_charge": "−1", "to_charge": "0", "above_valence_edge_in_hse06_ev": {"mean": 0.02, "sites": 1}, "below_conduction_edge_in_hse06_ev": {"mean": 4.83, "sites": 1}, "above_valence_edge_by_site_in_hse06_ev": [null, 0.02, null, null, null, null], "notes_on_hse06": ["At 5 of the 6 sites there is no value, as a carrier lay away from the defect, the orbital nearest the gap wasn't the defect's, the changed state wasn't found on it, or a calculation failed. The mean leaves such sites out."]}, {"from_charge": "−2", "to_charge": "−1", "above_valence_edge_in_hse06_ev": {"mean": 2.89, "standard_deviation": 0.33, "sites": 4}, "below_conduction_edge_in_hse06_ev": {"mean": 2.02, "standard_deviation": 0.35, "sites": 4}, "above_valence_edge_by_site_in_hse06_ev": [null, 2.83, null, 2.85, 2.55, 3.34], "notes_on_hse06": ["At 2 of the 6 sites there is no value, as a carrier lay away from the defect, the orbital nearest the gap wasn't the defect's, the changed state wasn't found on it, or a calculation failed. The mean leaves such sites out."]}, {"from_charge": "−2", "to_charge": "−3", "above_valence_edge_in_hse06_ev": {"mean": 4.83, "standard_deviation": 0.14, "sites": 3}, "below_conduction_edge_in_hse06_ev": {"mean": 0.1, "standard_deviation": 0.03, "sites": 3}, "above_valence_edge_by_site_in_hse06_ev": [null, 4.71, null, 4.98, 4.8, null], "notes_on_hse06": ["At 3 of the 6 sites there is no value, as a carrier lay away from the defect, the orbital nearest the gap wasn't the defect's, the changed state wasn't found on it, or a calculation failed. The mean leaves such sites out."]}, {"from_charge": "−3", "to_charge": "−2", "above_valence_edge_in_hse06_ev": {"mean": 1.7, "standard_deviation": 0.52, "sites": 6}, "below_conduction_edge_in_hse06_ev": {"mean": 3.18, "standard_deviation": 0.55, "sites": 6}, "above_valence_edge_by_site_in_hse06_ev": [2.0, 2.35, 1.52, 1.39, 2.02, 0.93]}], "u_by_charge_in_hse06_ev": {"−2": {"mean": -1.49, "standard_deviation": 0.67, "sites": 4}}, "states_in_hse06": [{"charge": "0", "sites_by_where_its_carriers_lie": {"on or beside the defect": 5, "some trapped elsewhere in the film": 1}, "sites_where_it_is_the_lowest_of_the_charges_tried_somewhere_in_the_gap": 6, "sites_by_unpaired_electrons": {"1": 6}, "sites_by_element_with_most_spin": {"O": 6}, "the_guests_spin_and_bonds_are_of": "the 5 of these sites with no carrier elsewhere", "spin_on_the_added_Sn_where_the_state_has_unpaired_electrons": {"mean": -0.01, "standard_deviation": 0.0, "sites": 5}, "bonds_of_the_added_Sn": {"O": {"mean_number": 6.2, "mean_length_angstrom": 2.06}}, "formation_energy_in_r2scan_ev": {"mean": 6.82, "standard_deviation": 0.14, "sites": 6}}, {"charge": "−1", "sites_where_it_is_the_lowest_of_the_charges_tried_somewhere_in_the_gap": 6, "sites_by_unpaired_electrons": {"0": 6}, "bonds_of_the_added_Sn": {"O": {"mean_number": 6.0, "mean_length_angstrom": 2.05}}, "formation_energy_in_r2scan_ev": {"mean": 7.24, "standard_deviation": 0.16, "sites": 6}}, {"charge": "−2", "sites_by_where_its_carriers_lie": {"on or beside the defect": 4, "some trapped elsewhere in the film": 2}, "sites_where_it_is_the_lowest_of_the_charges_tried_somewhere_in_the_gap": 0, "sites_by_unpaired_electrons": {"1": 6}, "sites_by_element_with_most_spin": {"Sn": 4, "Ta": 2}, "the_guests_spin_and_bonds_are_of": "the 4 of these sites with no carrier elsewhere", "spin_on_the_added_Sn_where_the_state_has_unpaired_electrons": {"mean": 0.42, "standard_deviation": 0.01, "sites": 4}, "bonds_of_the_added_Sn": {"O": {"mean_number": 5.0, "mean_length_angstrom": 2.14}}, "formation_energy_in_r2scan_ev": {"mean": 11.1, "standard_deviation": 0.41, "sites": 6}}, {"charge": "−3", "sites_by_where_its_carriers_lie": {"on or beside the defect": 6}, "sites_where_it_is_the_lowest_of_the_charges_tried_somewhere_in_the_gap": 6, "sites_by_unpaired_electrons": {"0": 6}, "bonds_of_the_added_Sn": {"O": {"mean_number": 4.3, "mean_length_angstrom": 2.19}, "Ta": {"mean_number": 0.7, "mean_length_angstrom": 3.13}}, "formation_energy_in_r2scan_ev": {"mean": 13.55, "standard_deviation": 0.23, "sites": 6}}], "film": {"cells": 6, "atoms_in_a_cell": {"O": 75, "Ta": 30}, "atoms_of_all_its_cells_by_number_of_bonds_in_r2scan": {"O": {"2": 305, "3": 144, "4": 1}, "Ta": {"4": 2, "5": 50, "6": 109, "7": 18, "8": 1}}, "density_in_r2scan_rvv10_g_per_cm3": 7.66, "static_dielectric_constant_in_r2scan": 22.49, "electronic_dielectric_constant_in_r2scan": 4.44, "gap_in_hse06_ev": 4.88, "gap_in_r2scan_ev": 3.78, "cells_found_to_trap_one_hole_stably_with_nothing_added_in_hse06": "6 of 6", "level_of_that_hole_above_valence_edge_in_hse06_ev": {"mean": 1.01, "standard_deviation": 0.08, "sites": 6}, "cells_found_to_trap_one_electron_stably_with_nothing_added_in_hse06": "6 of 6", "level_of_that_electron_above_valence_edge_in_hse06_ev": {"mean": 4.6, "standard_deviation": 0.14, "sites": 6}}, "run_times": ["a batch of r²SCAN relaxations in our DFT code, 91 runs (105 atoms): 13 to 822 s each on 16 vCPUs (AMD EPYC).", "a batch of HSE06 relaxations in our DFT code, 38 runs (105 atoms): 40 to 1,079 s each on 16 vCPUs (AMD EPYC).", "a batch of HSE06 single points in our DFT code, 6 runs (105 atoms): 129 to 266 s each on 16 vCPUs (AMD EPYC)."]}